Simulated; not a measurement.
{"formula": "AgIn2Ga", "space_group": "Amm2", "property": "orbital make-up of the electronic states", "method": {"name": "r²SCAN, with Löwdin's projections of the states", "program": "our DFT code", "known_error": "In our tests on 61 crystals, our DFT code and VASP agreed within 0.05 eV on a centre and 1 point on a share nine times in ten, but another choice of orbitals often changes a share by 10 to 60% of itself, and typically moves a centre by 0.1 eV, or by 0.3 for an early metal's d and 0.7 for a metal's p."}, "notes": ["Our DFT code projects the states on free atoms' orbitals, made orthogonal by Löwdin's method, and our own script averages over energy, so counts and shares are approximate.", "A shell's centre is the mean energy of the middle 80% of its filled states, over all its element's atoms, and its marks are the means around their 10% and 90% points. Its count includes its share of the bonds, so a formally empty shell has one too.", "Energies are from the Fermi level, and states are counted down to −12 eV, or −17 for In 5s, In 5p, Ga 4s and Ga 4p. A shell may have gaps between its marks, so its centre is a mean and needn't be a level. Weight in a distant band can pull a mark far out, and the centre too.", "Densities of states are of both spins, and are converged to about 5%, except beside narrow peaks and in dips. Those at the Fermi level are averaged over about 0.1 eV, so beside a steep edge they take in its tail.", "The rest of the states lies in shells that aren't named, such as most elements' outer s, or in no orbital, as between the atoms. Most metals' empty p shells aren't projected on, so their neighbours' counts and shares take in part of that weight.", "These states are calculated without spin–orbit coupling, which would split In 5p."], "caution": "The crystal's structure or ground state is in some doubt; see the notes after the results.", "values": {"filled_shells": {"Ag 4d": {"electrons_per_atom": 9.7, "centre_eV": -5.5, "lower_mark_eV": -6.2, "upper_mark_eV": -4.4}, "In 5s": {"electrons_per_atom": 1.3, "centre_eV": -4.88, "lower_mark_eV": -8.6, "upper_mark_eV": -1.1}, "In 5p": {"electrons_per_atom": 1.8, "centre_eV": -3.58, "lower_mark_eV": -8.2, "upper_mark_eV": -0.6}, "Ga 4s": {"electrons_per_atom": 1.2, "centre_eV": -6.22, "lower_mark_eV": -9.3, "upper_mark_eV": -1.6}, "Ga 4p": {"electrons_per_atom": 2.2, "centre_eV": -3.55, "lower_mark_eV": -7.4, "upper_mark_eV": -0.6}}, "states_at_the_fermi_level_per_eV_per_atom": 0.37, "mean_states_per_eV_per_atom_in_ranges_from_the_fermi_level": {"−1.5 to 0 eV": 0.38, "−0.3 to 0 eV": 0.36, "0 to 0.3 eV": 0.4, "0 to 1.5 eV": 0.35}, "shares_at_the_fermi_level_percent": {"In 5p": 42, "Ga 4p": 25, "In 5s": 17, "Ga 4s": 6, "Ag 4d": 4, "the rest": 6}, "states_at_the_fermi_level_per_eV_per_atom_of_its_element": {"Ag 4d": 0.06, "In 5s": 0.13, "In 5p": 0.31, "Ga 4s": 0.086, "Ga 4p": 0.36}}, "structure": {"cell": {"a": 4.3, "b": 4.091, "c": 9.995}, "sites": [["Ag", "2a", 0, 0, 0], ["In", "2a", 0, 0, 0.2797], ["In", "2b", 0.5, 0, 0.5603], ["Ga", "2b", 0.5, 0, 0.8382]], "relaxed_in": "r²SCAN", "starting_structure": "a calculated one from the Alexandria database"}, "ground_state": {"method": "r²SCAN", "program": "our DFT code", "energy_above_hull_meV_per_atom": 75, "magnetic_order": "none"}, "notes_on_the_results": {"notes": ["Within 1.5 eV of the Fermi level the density of states, per eV and atom and averaged over about 0.1 eV, is highest (0.40) at −1.10 eV. Within 1.5 eV of the Fermi level it is lowest (0.31) at +1.40 eV.", "The remaining notes are on the crystal's structure and ground state.", "The crystal's relaxation moved far from the starting structure."]}, "run_times": {"this_property": ["Our DFT code, r²SCAN single point with density of states (4 atoms, 648 k-points, 4,335-point k-mesh for the density of states): 19 s on 16 vCPUs (AMD EPYC)."]}}